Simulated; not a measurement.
{"formula": "CaAlSn", "space_group": "Pnma", "property": "orbital make-up of the electronic states", "method": {"name": "r²SCAN, with Löwdin's projections of the states", "program": "our DFT code", "known_error": "In our tests on 61 crystals, our DFT code and VASP agreed within 0.05 eV on a centre and 1 point on a share nine times in ten, but another choice of orbitals often changes a share by 10 to 60% of itself, and typically moves a centre by 0.1 eV, or by 0.3 for an early metal's d and 0.7 for a metal's p."}, "notes": ["Our DFT code projects the states on free atoms' orbitals, made orthogonal by Löwdin's method, and our own script averages over energy, so counts and shares are approximate.", "A shell's centre is the mean energy of the middle 80% of its filled states, over all its element's atoms, and its marks are the means around their 10% and 90% points. Its count includes its share of the bonds, so a formally empty shell has one too.", "Energies are from the Fermi level, and states are counted down to −17 eV. A shell may have gaps between its marks, so its centre is a mean and needn't be a level. Weight in a distant band can pull a mark far out, and the centre too.", "Densities of states are of both spins, and are converged to about 5%, except beside narrow peaks and in dips. Those at the Fermi level are averaged over about 0.1 eV, so beside a steep edge they take in its tail.", "The rest of the states lies in shells that aren't named, such as most elements' outer s, or in no orbital, as between the atoms. Most metals' empty p shells aren't projected on, so their neighbours' counts and shares take in part of that weight.", "The empty d shell of Ca is projected on for the shares, and not for the counts.", "The d shell of Ca is wide enough to take in part of the neighbours' states, so its weight at the Fermi level can be too high.", "These states are calculated without spin–orbit coupling, which would split Sn 5p."], "caution": "The crystal's structure or ground state is in some doubt; see the notes after the results.", "structure": {"cell": {"a": 7.392, "b": 4.56, "c": 8.917}, "sites": [["Ca", "4c", 0.0111, 0.25, 0.1841], ["Al", "4c", 0.1675, 0.25, 0.5836], ["Sn", "4c", 0.2851, 0.25, 0.9014]], "relaxed_in": "r²SCAN", "starting_structure": "a calculated one from the Alexandria database"}, "values": {"filled_shells": {"Al 3p": {"electrons_per_atom": 2.3, "centre_eV": -3.59, "lower_mark_eV": -8.6, "upper_mark_eV": -0.9}, "Sn 5s": {"electrons_per_atom": 1.4, "centre_eV": -7.92, "lower_mark_eV": -9.7, "upper_mark_eV": -3.1}, "Sn 5p": {"electrons_per_atom": 3.3, "centre_eV": -3.09, "lower_mark_eV": -5.9, "upper_mark_eV": -1.1}}, "states_at_the_fermi_level_per_eV_per_atom": 0.39, "mean_states_per_eV_per_atom_in_ranges_from_the_fermi_level": {"−1.5 to 0 eV": 0.33, "−0.3 to 0 eV": 0.33, "0 to 0.3 eV": 0.53, "0 to 1.5 eV": 0.55}, "shares_at_the_fermi_level_percent": {"Ca 3d": 34, "Al 3p": 27, "Sn 5p": 15, "Sn 5s": 5, "the rest": 19}, "states_at_the_fermi_level_per_eV_per_atom_of_its_element": {"Ca 3d": 0.4, "Al 3p": 0.31, "Sn 5s": 0.053, "Sn 5p": 0.17}}, "ground_state": {"method": "r²SCAN", "program": "our DFT code", "energy_above_hull_meV_per_atom": 70, "magnetic_order": "none"}, "notes_on_the_results": {"notes": ["Within 1.5 eV of the Fermi level the density of states, per eV and atom and averaged over about 0.1 eV, is highest (0.68) at +1.05 eV. Within 1.5 eV of the Fermi level it is lowest (0.28) at −0.45 eV.", "The remaining notes are on the crystal's structure and ground state.", "Another structure of this formula, one built by analogy with a form of CaGaSn, in space group P6_3/mmc, lies 59 meV per atom below the crystal."]}, "run_times": {"this_property": ["Our DFT code, r²SCAN single point with density of states, 2 runs (12 atoms, 160 k-points, 1,080-point k-mesh for the density of states): 27 to 34 s each on 16 vCPUs (AMD EPYC).", "Of these, the runs added for the analysis of the shells (methods run: r²SCAN) used 9.1 vCPU-minutes.", "Of these, the runs added for the analysis of the Fermi level (methods run: r²SCAN) used 7.2 vCPU-minutes.", "A calculation may also rest on runs that weren't added for it."]}}